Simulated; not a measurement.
{"formula": "ZrNiSi2", "space_group": "Immm", "property": "Bader charges", "method": {"name": "r²SCAN, with Bader's analysis of the density", "program": "our DFT code", "known_error": "In our tests on over 100 crystals, our DFT code's and VASP's mean charges of an element differed by 0.01 e in the median, and by about 0.3 e at most, in perchlorates, where our DFT code's match a calculation with all the electrons."}, "notes": ["Sites are numbered by element in the order of the structure's list, and are given only where an element's atoms differ by 0.05 e or more.", "A Bader charge is not an oxidation state: in a salt it's usually smaller, and in an alloy it also counts how the atoms share the space.", "Our own script averages the atoms' charges, and gives any maximum of the density on a bond between two like atoms of a non-metal or metalloid to those atoms.", "Electrons between the atoms, as in an electride, count as an atom's unless the density has a maximum there."], "values": {"mean_charges_e": {"Zr": 1.57, "Ni": -1.12, "Si": -0.23}, "charges_of_unlike_sites_e": {"Zr1": 1.65, "Zr2": 1.49, "Si1": -0.21, "Si2": -0.74, "Si3": 0.02}, "mean_basin_volumes_Å3": {"Zr": 13.8, "Ni": 14.1, "Si": 15.4}}, "structure": {"cell": {"a": 3.867, "b": 7.965, "c": 15.253}, "sites": [["Zr", "4g", 0, 0.2498, 0], ["Zr", "4i", 0, 0, 0.2], ["Ni", "8l", 0, 0.2494, 0.3527], ["Si", "4i", 0, 0, 0.4218], ["Si", "4j", 0.5, 0, 0.0745], ["Si", "8l", 0, 0.3395, 0.2004]], "relaxed_in": "r²SCAN", "starting_structure": "a calculated one from the Alexandria database"}, "ground_state": {"method": "r²SCAN", "program": "our DFT code", "energy_above_hull_meV_per_atom": 43, "magnetic_order": "none"}, "notes_on_the_results": {"notes": ["The remaining notes are on the crystal's structure and ground state.", "Another structure of this formula, one from Alexandria in space group Cmcm, lies 34 meV per atom below the crystal."]}, "run_times": {"this_property": ["Our DFT code, r²SCAN single point with Bader charges (16 atoms, 400 k-points): 16 s on 16 vCPUs (AMD EPYC)."]}}